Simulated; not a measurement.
{"formula": "Ag5Sb", "space_group": "C2/m", "property": "plasma frequency and Fermi velocity", "method": {"name": "r²SCAN", "program": "The DFT code and BoltzTraP2 26.3.1", "known_error": "In our tests on 28 metals, its plasma frequencies missed the measured ones by 13% in the median and were mostly too high, most of all in the magnets Fe and FeSn, at 1.7 and 2.6 times the measured."}, "notes": ["BoltzTraP2 interpolated the bands from 1381 irreducible k-points. The sums over the Fermi surface are at 300 K, without spin–orbit coupling. The plasma frequency is Drude's, unscreened. All electrons are taken to have one mean free path λ, which isn't calculated. Correlations that make electrons heavier are left out."], "caution": "The crystal's structure or ground state is in some doubt; see the notes after the results.", "structure": {"cell": {"a": 5.099, "b": 9.17, "c": 5.037, "beta": 107.65}, "sites": [["Ag", "2a", 0, 0, 0], ["Ag", "4g", 0, 0.3263, 0], ["Ag", "4h", 0, 0.167, 0.5], ["Sb", "2d", 0, 0.5, 0.5]], "relaxed_in": "r²SCAN", "starting_structure": "a calculated one from the Alexandria database"}, "values": {"plasma_frequency_eV": 5.92, "rms_fermi_velocity_1e5_m_per_s": 9.07, "resistivity_times_mean_free_path_1e-16_ohm_m2": 13.7, "lowest_plasma_frequency_eV": 5.08, "highest_plasma_frequency_eV": 6.8, "resistivity_times_mean_free_path_along_best_axis_1e-16_ohm_m2": 10.9, "resistivity_times_mean_free_path_along_worst_axis_1e-16_ohm_m2": 18.3}, "ground_state": {"method": "r²SCAN", "program": "dft", "energy_above_hull_meV_per_atom": 58, "magnetic_order": "none"}, "notes_on_the_results": {"notes": ["The plasma frequency is 6.80 eV at 12° from the normal to the ab plane, 5.74 at 12° from a and 5.08 along b, with a root mean square of 5.92. On their own k-mesh, these sums have 0.30 states per eV and atom at the Fermi level.", "The resistivity times λ is 10.9 × 10⁻¹⁶ Ω m² at 7° from the normal to the ab plane, 13.7 at 7° from a and 18.3 along b, with a harmonic mean of 13.7.", "The remaining notes are on the crystal's structure and ground state.", "Another structure of this formula, one from Alexandria in space group Cmmm, lies 19 meV per atom below the crystal."]}, "run_times": {"this_property": ["r²SCAN single point with band energies (6 atoms, 432 k-points, bands at 193 k-points): 33 s on 4 vCPUs (Intel Xeon).", "r²SCAN single point with band energies, 5 runs (6 atoms, 432 k-points): from 7 s (bands at 320 k-points) to 17 s (bands at 595 k-points) on 16 vCPUs, summing to 61 s.", "BoltzTraP2, band interpolation and Boltzmann transport, 3 runs (6 atoms, 3 bands): from 8 s (193 irreducible k-points) to 13 s (1,381 irreducible k-points) on 4 vCPUs (AMD EPYC), summing to 32 s.", "Together these used 21 vCPU-minutes."]}}